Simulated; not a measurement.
{"formula": "Na2TlNpS4", "space_group": "P2/m", "property": "orbital make-up of the electronic states", "method": {"name": "r²SCAN, with Löwdin's projections of the states", "program": "our DFT code", "known_error": "In our tests on 61 crystals, our DFT code and VASP agreed within 0.05 eV on a centre and 1 point on a share nine times in ten, but another choice of orbitals often changes a share by 10 to 60% of itself, and typically moves a centre by 0.1 eV, or by 0.3 for an early metal's d and 0.7 for a metal's p."}, "notes": ["Our DFT code projects the states on free atoms' orbitals, made orthogonal by Löwdin's method, and our own script averages over energy, so counts and shares are approximate.", "A shell's centre is the mean energy of the middle 80% of its filled states, over all its element's atoms, and its marks are the means around their 10% and 90% points. Its count includes its share of the bonds, so a formally empty shell has one too.", "Energies are from the valence-band top, and states are counted down to −12 eV, or −17 for Tl 6s, Tl 6p, Np 6d and S 3p. A shell may have gaps between its marks, so its centre is a mean and needn't be a level. Weight in a distant band can pull a mark far out, and the centre too.", "In reality the 5f states of Np are much changed by spin–orbit coupling and by correlation, which are left out, so their figures are only a rough guide.", "The shares of the highest filled and the lowest empty state are means over any states that are degenerate with them. Those within 0.3 eV can differ, since a flatter band nearby can outweigh that state.", "The rest of the states lies in shells that aren't named, such as most elements' outer s, or in no orbital, as between the atoms. Most metals' empty p shells aren't projected on, so their neighbours' counts and shares take in part of that weight.", "The d shell of Np is wide enough to take in part of the neighbours' states, so its weight in the filled states can be too high.", "These states are calculated without spin–orbit coupling, which would split Tl 6p.", "The remaining notes are on the crystal's structure and ground state.", "A partly filled 5f shell has several states in r²SCAN, and a calculation can end in one that is up to 0.1 eV per atom above the lowest, with another gap and another ranking of the magnetic orders.", "The ground state's moments on neptunium are the spins alone, without the orbital moments that spin–orbit coupling brings. The real moments on neptunium, and their order, may be quite different, or they may vanish.", "r²SCAN puts the filled 5f levels of neptunium too high and the empty ones too low, so the real gap may be much wider than r²SCAN's.", "r²SCAN can choose the wrong magnetic order, or give one to a crystal that really has none."], "caution": "The crystal's structure or ground state is in some doubt; see the notes after the results.", "values": {"filled_shells": {"Tl 6s": {"electrons_per_atom": 1.8, "centre_eV": -4.06, "lower_mark_eV": -6.2, "upper_mark_eV": -0.3}, "Tl 6p": {"electrons_per_atom": 1.1, "centre_eV": null, "lower_mark_eV": null, "upper_mark_eV": -1.7}, "Np 6d": {"electrons_per_atom": 2.4, "centre_eV": null, "lower_mark_eV": null, "upper_mark_eV": -1.5}, "Np 5f": {"electrons_per_atom": 3.9, "centre_eV": -1.18, "lower_mark_eV": -2.3, "upper_mark_eV": -0.4}, "S 3p": {"electrons_per_atom": 4.6, "centre_eV": -2.3, "lower_mark_eV": -3.7, "upper_mark_eV": -1.1}}, "shares_within_0.3_eV_of_the_valence_band_top_percent": {"S 3p": 36, "Np 5f": 31, "Tl 6s": 23, "Np 6d": 6, "Tl 6p": 1, "the rest": 4}, "shares_within_0.3_eV_of_the_conduction_band_bottom_percent": {"Np 5f": 57, "S 3p": 34, "Tl 6s": 3, "Np 6d": 1, "Tl 6p": 1, "the rest": 3}, "shares_of_the_highest_filled_state_percent": {"S 3p": 47, "Tl 6s": 30, "Np 5f": 9, "Np 6d": 8, "Tl 6p": 1, "the rest": 4}, "shares_of_the_lowest_empty_state_percent": {"Np 5f": 66, "S 3p": 29, "Tl 6p": 1, "the rest": 5}}, "structure": {"cell": {"a": 6.916, "b": 4.058, "c": 7.423, "beta": 110.64}, "sites": [["Na", "1a", 0, 0, 0], ["Na", "1f", 0, 0.5, 0.5], ["Tl", "1e", 0.5, 0.5, 0], ["Np", "1g", 0.5, 0, 0.5], ["S", "2m", 0.2749, 0, 0.7079], ["S", "2n", 0.267, 0.5, 0.2775]], "relaxed_in": "r²SCAN", "starting_structure": "a calculated one from the Alexandria database"}, "ground_state": {"method": "r²SCAN", "program": "our DFT code", "energy_above_hull_meV_per_atom": 96, "magnetic_order": "antiferromagnetic"}, "notes_on_the_results": {"notes": ["Part of Tl 6p lies far down, among the s bands, which pull its lower mark down to −12.1 eV, and can pull its centre too, which comes out at −4.67 eV, so neither is given as a value.", "Part of Np 6d lies far down, among the s bands, which pull its lower mark down to −12.3 eV, and can pull its centre too, which comes out at −4.53 eV, so neither is given as a value.", "The remaining notes are on the crystal's structure and ground state.", "The ground state's band edges weren't searched for again with spin–orbit coupling, so its gap with that may be too wide."]}, "run_times": {"this_property": ["Our DFT code, r²SCAN single point with density of states (32 atoms, 63 k-points, 280-point k-mesh for the density of states, spin-polarised): 9.1 min on 16 vCPUs (Intel Xeon)."]}}